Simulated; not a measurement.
{"formula": "La2Al3Ge4", "space_group": "Cmce", "property": "Bader charges", "method": {"name": "r²SCAN, with Bader's analysis of the density", "program": "our DFT code", "known_error": "In our tests on over 100 crystals, our DFT code's and VASP's mean charges of an element differed by 0.01 e in the median, and by about 0.3 e at most, in perchlorates, where our DFT code's match a calculation with all the electrons."}, "notes": ["Sites are numbered by element in the order of the structure's list, and are given only where an element's atoms differ by 0.05 e or more.", "A Bader charge is not an oxidation state: in a salt it's usually smaller, and in an alloy it also counts how the atoms share the space.", "Our own script averages the atoms' charges, and gives any maximum of the density on a bond between two like atoms of a non-metal or metalloid to those atoms.", "Electrons between the atoms, as in an electride, count as an atom's unless the density has a maximum there."], "values": {"mean_charges_e": {"La": 1.42, "Al": 1.33, "Ge": -1.7}, "charges_of_unlike_sites_e": {"Al1": 1.44, "Al2": 1.27, "Ge1": -1.64, "Ge2": -1.76}, "mean_basin_volumes_Å3": {"La": 21.9, "Al": 10.8, "Ge": 27.8}}, "structure": {"cell": {"a": 6.177, "b": 15.17, "c": 8.002}, "sites": [["La", "8f", 0, 0.1136, 0.4169], ["Al", "4a", 0, 0, 0], ["Al", "8e", 0.25, 0.2843, 0.25], ["Ge", "8e", 0.25, 0.4505, 0.25], ["Ge", "8f", 0, 0.1878, 0.053]], "relaxed_in": "r²SCAN", "starting_structure": "a calculated one from the Materials Project"}, "ground_state": {"method": "r²SCAN", "program": "our DFT code", "energy_above_hull_meV_per_atom": 41, "magnetic_order": "none"}, "run_times": {"this_property": ["Our DFT code, r²SCAN single point with Bader charges (18 atoms, 240 k-points): 23 s on 16 vCPUs (AMD EPYC)."]}}